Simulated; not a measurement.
{"formula": "CsZr2Br9", "space_group": "P2/c", "property": "relaxed structure and formation energy", "method": {"name": "r²SCAN+rVV10", "program": "dft"}, "notes": ["A learned potential took the relaxation's first steps, and DFT finished it. No distortion of lower symmetry was looked for, except any that an order of spins or orbitals brings, so the crystal may be unstable against one.", "The hull is built from a list of measured and predicted phases of these elements, in the same method. Most of those were relaxed by a learned potential and then loosely by DFT, which in a few left the potential's cell as it was.", "In our tests the cohesive energies of 22 transition metals missed by 0.4 eV per atom on average, and a compound carries its elements' errors in proportion.", "A label such as Br1 counts that element's sites, in the structure's order.", "The formation energy is relative to bcc Cs, ω-Zr (lower in r²SCAN+rVV10 than its usual form) and solid Br₂.", "Our list of phases has no other structure of this formula, so none was compared.", "The gap of a halide in r²SCAN+rVV10 is typically 25 to 35% too narrow, by our tests."], "structure": {"cell": {"a": 9.958, "b": 6.674, "c": 13.033, "beta": 112.6}, "sites": [["Cs", "2e", 0, 0.0903, 0.25], ["Zr", "4g", 0.3236, 0.2487, 0.6298], ["Br", "2f", 0.5, 0.4478, 0.25], ["Br", "4g", 0.1039, 0.4036, 0.6528], ["Br", "4g", 0.2026, 0.0836, 0.0527], ["Br", "4g", 0.2969, 0.4091, 0.4489], ["Br", "4g", 0.4097, 0.0906, 0.8437]], "relaxed_in": "r²SCAN+rVV10", "before_relaxation": {"source": "a guess, made by putting other elements into another crystal's structure, and relaxing or resizing it with learned potentials", "space_group": "P2/c", "cell": {"a": 10.213, "b": 6.921, "c": 13.202, "beta": 113.38}, "sites": [["Cs", "2e", 0, 0.0877, 0.25], ["Zr", "4g", 0.3198, 0.2374, 0.6333], ["Br", "2f", 0.5, 0.471, 0.25], ["Br", "4g", 0.1107, 0.3875, 0.6635], ["Br", "4g", 0.2014, 0.0849, 0.0574], ["Br", "4g", 0.2822, 0.401, 0.4532], ["Br", "4g", 0.4203, 0.0856, 0.8476]]}}, "values": {"formation_energy_eV_per_atom": -1.71, "energy_above_hull_meV_per_atom": 1, "cohesive_energy_eV_per_atom": 3.88, "band_gap_eV": 2.97, "gap_is_direct": false, "least_direct_gap_eV": 3.07, "density_g_per_cm3": 4.3, "volume_Å3_per_atom": 33.31, "magnetic_order": "none", "dimensions_of_bonding": 3, "is_polar": false, "nearest_neighbours_Å": {"Zr–Br": 2.51, "Cs–Br": 3.75}, "neighbours": {"Cs": "12 Br at 3.75 to 3.97 Å [CsBr₁₂ anticuboctahedron]", "Zr": "6 Br at 2.51 to 2.79 Å [ZrBr₆ octahedron, uneven bonds, angles 80 to 99°]", "Br1": "2 Zr at 2.74 Å (85° apart)", "Br2 and Br3": "1 Zr at 2.54 Å and 2 Cs at 3.81 to 3.88 Å", "Br4": "1 Zr at 2.51 Å and 1 Cs at 3.75 Å", "Br5": "2 Zr at 2.75 and 2.79 Å (84° apart) and 1 Cs at 3.97 Å"}, "shortest_distances_of_other_pairs_Å": {"Zr–Zr": 3.7}, "lowest_mixture_of_other_formulas": [{"formula": "ZrBr4", "space_group": "P2/c", "share_of_atoms": 0.625, "formation_energy_eV_per_atom": -1.582, "structure_is_by_analogy": true}, {"formula": "Cs2ZrBr6", "space_group": "Fm-3m", "share_of_atoms": 0.375, "formation_energy_eV_per_atom": -1.925, "structure_is_by_analogy": true}], "energy_above_that_mixture_meV_per_atom": 1}, "notes_on_the_results": {"notes": ["Through its 6 Br, Zr shares a face with 1 Zr. That count leaves out Cs.", "No moments survive from a start with parallel spins.", "The band gap is indirect, from a point near k = (0, 0.4, 0) to the zone-boundary point k = (0.5, 0, 0). The least direct gap lies at a point near k = (0.49, 0.23, 0.03). Here k is in the reciprocal axes of the conventional cell."], "on_the_method": {"known_error": "On compounds with a large volume per atom in our tests, it missed measured formation enthalpies by 0.06 eV per atom and volumes by 1.7% on average. Its competing phases and elements may have used any of our builds. Put on one zero, their energies agreed within 0.13 meV per atom in nine of ten, but about one magnetic run in fifty ended in another state."}}, "run_times": {"relaxation_and_ground_state": ["The learned potential PET-MAD, first guess at the structure, which DFT may not use (24 atoms): 19 s on 4 vCPUs (AMD EPYC).", "r²SCAN+rVV10 single point, 2 runs (24 atoms): 13 s (50 k-points) and 17 s (12 k-points, spin-polarised) on 16 vCPUs (Intel Xeon).", "r²SCAN+rVV10 relaxation (24 atoms, 12 k-points, 5 steps): 17 s on 16 vCPUs (Intel Xeon).", "r²SCAN+rVV10 single point with band energies, 3 runs (24 atoms, 12 k-points): from 12 s (bands at 15 k-points) to 24 s (bands at 39 k-points) on 16 vCPUs (Intel Xeon), summing to 59 s.", "Together these used 30 vCPU-minutes."]}}